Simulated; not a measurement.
{"formula": "Ba2YWO6", "space_group": "C2/m", "property": "altermagnetism and spin splitting", "method": {"name": "r²SCAN+U (U = 3 eV on W)", "program": "dft", "known_error": "Its classing of a given order agreed with a second analysis for all 137 antiferromagnets in our tests, so it is as sure as the calculated order and structure."}, "notes": ["These values belong to the calculated collinear order, which may well not be the real one, and another order would have others.", "In the calculated order, spins are opposed in half of the W–W pairs at 5.94 Å and in all at 6.00 Å. The real crystal's pattern can be another.", "The values leave out spin–orbit coupling.", "The remaining notes are on the crystal's structure and ground state.", "The gap in r²SCAN+U may be too narrow, but a U on Mo or W can also open a gap in a crystal that is really a metal.", "The magnetic orders were compared without spin–orbit coupling, which is strong on W, and can change which is lowest.", "r²SCAN+U can choose the wrong magnetic order, or give one to a crystal that really has none.", "A U can give moments to a compound with one d electron that really has none, as it does the metal SrVO₃, and VO₂, whose ions really pair."], "caution": "The crystal's structure or ground state is in some doubt; see the notes after the results.", "structure": {"cell": {"a": 8.467, "b": 8.5, "c": 5.923, "beta": 135.49}, "sites": [["Ba", "4g", 0, 0.2512, 0], ["Y", "2c", 0, 0, 0.5], ["W", "2d", 0, 0.5, 0.5], ["O", "4h", 0, 0.2623, 0.5], ["O", "4i", 0.2496, 0, 0.04], ["O", "4i", 0.2832, 0, 0.5416]], "relaxed_in": "r²SCAN+U (U = 3 eV on W)", "starting_structure": "a calculated one from the Alexandria database"}, "values": {"is_altermagnet": false, "largest_spin_moment_within_a_sphere_μB": 0.42}, "ground_state": {"method": "r²SCAN+U", "program": "dft", "energy_above_hull_meV_per_atom": 0, "magnetic_order": "antiferromagnetic"}, "notes_on_the_results": {"notes": ["It isn't an altermagnet, since a translation takes one spin's atoms to the other's, which makes the two spins' bands the same at every k-point. None of the orders that were searched is one.", "The remaining notes are on the crystal's structure and ground state.", "The lowest calculated mixture of competing phases rests on the fitted energy of W, with which that metal's compounds are usually off by 0.1 eV for each of its atoms, and seldom by over 0.3. Alloys and other metal-rich compounds of W are left out in r²SCAN+U, and one of them might lower the mixture."]}}